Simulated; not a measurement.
{"fragment": "SiH4", "formula": "SiH4", "covered_by": "acac*, 3 in the cell, or 1.9 a nm²", "abbreviations": {"acac": "acetylacetonate, C5H7O2"}, "face": "NiSi(111)", "about": "Part of a network of reactions for the thermal atomic layer deposition of NiSi on itself. The slab was cut from the crystal at rev-vdW-DF2's lattice (a = 5.156, b = 3.364, c = 5.600 Å), and is 8.2 Å thick, with its lowest 57% of atoms held and Ni and Si outermost. In rev-vdW-DF2 it had the lowest surface energy, by only 1 to 3%, of 39 endings of 9 low-index faces that aren't polar, each in its smallest cell, at chemical potentials midway between those of the film's equilibria with its two neighbouring solids. In rev-vdW-DF2's tests of this slab with Cl, CO and an adatom, a finer k-mesh than the energies' moved an energy of adsorption by up to 0.01 eV (0.8%), a wider cell (where the site was the same) by 0.009 eV (0.7%), and more held layers by 0.03 eV (2.3%), where the percentages are of those energies' mean size.", "method": "Plane-wave PAW DFT in our DFT code. rev-vdW-DF2 made the structures and vibrations, from starts that learned potentials proposed, and r²SCAN+rVV10, optB88-vdW and RPBE are single points on those structures. optB88-vdW is close kin to rev-vdW-DF2, so their agreement shows little. RPBE has no dispersion, so it binds large fragments too weakly, to the slab and to each other. A star marks what is adsorbed. Energies are electronic, with no zero-point energy unless they say so. PET-MAD ran with D3 dispersion. The slab is Ni56Si64, with its lowest 68 atoms held, in a cell of 1.54 nm² by 27.5 Å, with a dipole correction. Its k-mesh is 2×2 shifted for structures and 3×3 shifted for energies, which are extrapolated from a Gaussian smearing of 0.2 eV. Each energy had a search for lower electronic states. rev-vdW-DF2's also tested for a magnet, and the other methods have spin only where it found one. In a bond or a structure the slab's atoms are marked (s) and the layer's (l), and z is from the slab's highest atom under the layer alone. Atoms count as bonded within 1.22 times the sum of their covalent radii plus 0.1 Å, and hollows of different stacking aren't told apart. Wavenumbers are with the slab held still, so by the reduced mass the stretch of a bond to one of its atoms is too low, by up to about half where that atom is much the lighter. The layer is held still too, so the stretch of a heavy atom's bond to one of its light atoms can be several times too low. The layer's copies are spectators, and whatever the equation names is added to them. Every structure has that same count, which stay whole on the slab but are arranged anew, and its energy is taken against the layer alone, as its own search arranged it, which needn't be the lowest way. What is added can squeeze the spectators into the rest of a small cell, which can cost more than on a wide face at this coverage. Only a metal atom that is added, bare or in a complex, may bond to spectators, and not if one of its ligands is their like. Any other bond to one counts as another species, and so as another step. Whether such a layer would form, or last at a process's temperature, isn't tested here.", "the_layer_alone_in_rev-vdW-DF2": {"copies_by_their_bonds": {"C to 1 Ni; C to 1 Si; O to 1 Si (×2)": 2, "C to 1 Si (×2); O to 1 Ni; O to 1 Si": 1}}, "known_errors": ["Against 9 binding energies of H, O and small molecules on Ru, Rh and Ir, derived from measurements, the mean absolute error was 0.33 eV (29% of the mean size) in rev-vdW-DF2, 0.49 (43%) in r²SCAN+rVV10, 0.33 (29%) in optB88-vdW and 0.29 (25%) in RPBE. In rev-vdW-DF2, all of them were too strong. RPBE's error is mostly that of NH₃ and two alkanes, which it binds too weakly or not at all. In rev-vdW-DF2, 7 differences between them of over 0.2 eV (0.61 on average) were 25% off, and 100% had the right sign. So rev-vdW-DF2 missed our pass mark (0.2 eV and 25%, with differences under 50% off and 85% right in sign). Trends between faces are barely tested. No measured case had a halogen, a precursor or a large ligand, or was on Mo or a compound.", "That check is of clean faces. Among spectators only two values were checked, water's binding among O on Ru and CO's barrier to burning among O on Rh (with 0.44 of a layer, against the measured 0.5), and the mean absolute error was 0.18 eV (20% of the mean size) in rev-vdW-DF2, 0.33 (37%) in r²SCAN+rVV10, 0.18 (21%) in optB88-vdW and 0.27 (30%) in RPBE. These are too few for a pass.", "A lower arrangement may exist. A fragment that is no step's reactant has seldom had such a start.", "Of 161 random states and tops on covered faces, a search twice as long from another seed found one lower by over 0.1 eV for 29 (18%), by 1.12 eV at most, and only a higher one for 25. It found one for 1 of the 2 that had none.", "In 14 random cases with no spin in the narrower cells, VASP's r²SCAN+rVV10 gave the saddles' heights over their two ends within 0.008 eV of this program's on average (1.0% of their mean size), and 0.04 eV at worst."], "search": "The learned potential PET-MAD relaxed 56 starts, and then 48 changes to the lowest. The starts brought the free molecule down onto the layer or into a hole in it, or took its poses from the clean face, so a lower form may lie behind a barrier. Some were set aside, as it broke up (1 start). Another learned potential relaxed the lowest again. DFT relaxed 4 of the proposed structures.", "reaction": "SiH4(g) → SiH4*", "its_energy_eV": {"covered": {"rev-vdW-DF2": -0.31, "r²SCAN+rVV10": -0.33, "optB88-vdW": -0.39, "RPBE": 0.2, "range": "0.59 eV, 192% of their mean size (0.08 eV without RPBE)", "signs": "differ, but only by RPBE's"}, "clean": {"rev-vdW-DF2": -0.27, "r²SCAN+rVV10": -0.28, "optB88-vdW": -0.31, "RPBE": 0.13}}, "rise_from_the_clean_face_eV": {"rev-vdW-DF2": -0.04, "r²SCAN+rVV10": -0.05, "optB88-vdW": -0.08, "RPBE": 0.07, "range": "0.15 eV, of values near zero (0.04 eV without RPBE)", "signs": "differ, but only by RPBE's"}, "in_rev-vdW-DF2": {"bonded": "it lies clear of the slab", "bonded_on_the_clean_face": "no bond to the slab", "bonds_to_the_slab_Å": "none, and the nearest contact is 2.78 Å", "own_bonds_Å": {"Si1–H2": 1.5, "Si1–H3": 1.49, "Si1–H4": 1.49, "Si1–H5": 1.49}, "bader_charge_e": -0.01, "bader_charges_e": {"Si1": 2.61, "H2": -0.65, "H3": -0.66, "H4": -0.66, "H5": -0.66}, "work_function_eV": {"the_layer_alone": 3.85, "with_it": 3.86}, "wavenumbers_cm-1": "47 59 67 146 194 203 852 864 875 928 934 2121 2151 2159 2177", "to_the_nearest_spectators_Å": ["Si1–H(l) 3.24", "Si1–O(l) 3.38", "H4–H(l) 4.25"], "structure_Å": "Si1 0.00 0.00 3.26; H2 0.60 0.35 1.94; H3 0.43 1.00 4.28; H4 0.48 -1.35 3.67; H5 -1.49 -0.01 3.17; H(l) 3.05 0.82 2.57; O(l) -0.85 2.96 1.88; H(l) 3.86 -3.41 2.11"}, "notes": ["Some of the clean face's values are from a cell of another width."], "run_times": ["a search for a fragment's layers with the learned potential PET-MAD (190 atoms): 1,984 s on 16 vCPUs (AMD EPYC).", "anneals by molecular dynamics, and relaxations with a learned potential, and not DFT (162 atoms): 159 s on one shared H100.", "relaxations with a learned potential, and not DFT, 2 runs (162 to 167 atoms): 2 to 3 s each on one shared H100.", "rev-vdW-DF2 relaxation of a slab in our DFT code, 8 runs (162 to 167 atoms): 160 to 1,046 s each on 16 vCPUs (AMD EPYC, Intel Xeon).", "rev-vdW-DF2 single point on a slab in our DFT code, with a search for lower electronic states, 3 runs (162 to 167 atoms): 80 to 921 s each on 16 vCPUs (AMD EPYC).", "a search for a fragment's poses with the learned potential PET-MAD (125 atoms): 537 s on 16 vCPUs (Intel Xeon).", "a search for a fragment's poses among spectators with the learned potential PET-MAD (167 atoms): 964 s on 16 vCPUs (AMD EPYC).", "r²SCAN+rVV10 single point on a slab in our DFT code, with a search for lower electronic states, 2 runs (162 to 167 atoms): 442 to 612 s each on 16 vCPUs (AMD EPYC).", "optB88-vdW single point on a slab in our DFT code, with a search for lower electronic states, 2 runs (162 to 167 atoms): 106 to 122 s each on 16 vCPUs (AMD EPYC).", "RPBE single point on a slab in our DFT code, with a search for lower electronic states, 2 runs (162 to 167 atoms): 73 to 87 s each on 16 vCPUs (AMD EPYC).", "rev-vdW-DF2 force constants of an adsorbate by finite differences in our DFT code (167 atoms): 861 s on 16 vCPUs (AMD EPYC)."]}